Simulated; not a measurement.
{"formula": "Ba3TaN3Cl2", "space_group": "P6_3cm", "property": "spin–orbit splittings at the band edges", "method": {"name": "r²SCAN with spin–orbit coupling", "program": "dft", "known_error": "In our tests on 11 semiconductors with no atom heavier than tellurium, r²SCAN's split-off energies were typically 5% under the measured ones (in Carrier and Wei, arXiv:cond-mat/0403409), while its gaps are usually too narrow, and its spin splittings have had only one test against measurement (Sakano et al., arXiv:1205.3005)."}, "notes": ["The bands, and so the gap, were made self-consistent with spin–orbit coupling, with no atom moved.", "The remaining notes are on the crystal's structure and ground state.", "The gap in r²SCAN is typically 20 to 30% too narrow, by our tests."], "values": {"r²SCAN_gap_without_the_coupling_eV": 2.24, "r²SCAN_gap_with_the_coupling_eV": 2.24, "valence_top_at": "Γ", "conduction_bottom_at": "K", "valence_spin_splitting_meV": 0, "valence_spin_splitting_coefficient_α_eV_Å": 0.07, "conduction_spin_splitting_meV": 0}, "structure": {"cell": {"a": 15.079, "c": 6.407}, "sites": [["Ba", "6c", 0.1992, 0, 0], ["Ba", "12d", 0.1595, 0.4695, 0.4308], ["Ta", "6c", 0.423, 0, 0.9657], ["N", "6c", 0.4871, 0, 0.6896], ["N", "12d", 0.1143, 0.4035, 0.0072], ["Cl", "2a", 0, 0, 0.2488], ["Cl", "4b", "1/3", "2/3", 0.1893], ["Cl", "6c", 0.2293, 0, 0.4962]], "relaxed_in": "r²SCAN", "starting_structure": "a calculated one from the Materials Project"}, "ground_state": {"method": "r²SCAN", "program": "dft", "energy_above_hull_meV_per_atom": 0, "magnetic_order": "none"}, "notes_on_the_results": {"notes": ["Without the coupling, neither edge is a threefold level that lies clear of the other bands, so no split-off energy is given.", "Spins at the valence edge: the band's two branches lie within 1 meV of each other. Near Γ they part by 2αk, with a linear coefficient α of 0.07 eV Å across [0 0 1] and next to nothing along it. The spins circle round the point at right angles to k, in Rashba's pattern. Their component along any one axis makes up at most 50% of their squared length, with each direction of k weighted by its splitting squared. Rashba's pattern makes up 100% of the spins' squared length, with the same weights.", "Spins at the conduction edge: the band's two branches lie within 1 meV of each other. The edge is a valley away from the k-points at which time reversal makes them meet, so it has no linear coefficient."]}, "run_times": {"this_property": ["r²SCAN+SOC single point with band energies (54 atoms, 16 k-points, with a search for the band edges over many further k-points): 8.3 min on 16 vCPUs (AMD EPYC)."]}}